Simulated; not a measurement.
{"material": "amorphous Al₁O₁.₀₉N₀.₂₇ on Ge", "family": "amorphous insulators on silicon, germanium and other cubic channels", "design": {"channel": "Ge", "host": "Al", "guest": null, "share": 0.3, "nitrogen": 0.2}, "what": "one periodic stack of amorphous Al₁O₁.₀₉N₀.₂₇ and Ge(001), with two interfaces", "formula": "Al67Ge88N21O85", "method": "A stack is periodic, with two abrupt interfaces on Ge(001), and has no native oxide, interlayer, hydrogen or fixed charge. The insulator has just enough extra anions to take the electrons of the faces' cut bonds. The insulator was melted and quenched between the faces by the learned potential PET-MAD, with every mass set to 25 u, under restraints that keep the channel whole, its back bonds free of anions, the anions apart and the film unpolarised. Then r²SCAN relaxed it for up to about eight steps at one k-point, with the channel's inner planes held, and lined up the two sides by the potentials at their atoms. The insulator's edges are medians over 6 cells of the glass alone, which PET-MAD quenched and r²SCAN relaxed. They are from PBE0 with 1/ε∞ of exact exchange, in one snapshot of PET-MAD's zero-point and 300 K vibrations. The channel's edges are HSE06's at r²SCAN's lattice, with the valence edge raised as spin–orbit coupling raises r²SCAN's. The code is our DFT code, but for the channel's lattice and spin–orbit shift and the glass's ε∞, which are VASP's.", "check_against_measurements": {"summary": "This method failed its check, against internal photoemission from one group on 12 channels and photoemission from seven groups on silicon. Between channels, a change in the insulator's conduction edge over the channel's valence edge was 0.68 eV off (root mean square), where 0.5 was allowed and predicting no change gives 0.70. A change of insulator was 0.69 eV off for electrons, against 0.64, and 0.87 for holes, against 0.92. Without silica, both were about twice as far off as predicting no change. Against internal photoemission, the conduction edges of insulators other than silica lay 0.5 eV too low on silicon, on average, and 0.5 eV too high on germanium. Barriers for holes were 0.7 eV too high on average, and Al₂O₃'s and HfO₂'s on silicon 0.9 to 2.3 eV too high. Nine of the alloy channels weren't compared, SiGe among them. The channel's gap, which the barrier for electrons subtracts, is unchecked, as are the density, the permittivity and the bonds.", "properties": {}}, "caveats": ["The potential feels no long-range field, and it sets where the ions near the interface end up, and so the interface's dipole. Melting eight pairs again in r²SCAN moved their mean barriers by up to 0.7 eV, and the standard errors leave that out.", "A stack has a gap if r²SCAN gives it over 0.3 eV at its one k-point. The others are averaged in, and the mean is unsound if they are the majority.", "By our own rule, a cell is partly crystallised if its cations' strongest Bragg peak is over half a perfect crystal's. Glassy ones have 0.15 to 0.4 of it, and some lie between.", "The hybrid's gaps of these glasses can miss those of real films by about 2 eV either way. Silica's is 9.9 eV against a measured 8.9 (Afanas'ev and Stesmans, 2000)."], "against_photoemission": "This very pair wasn't compared. In the check's Al₂O₃ on Ge, the insulator's conduction edge over the channel's valence edge is 0.58 eV above one group's measured value, and the barrier for holes is 0.48 eV above what follows from that group's gap of the insulator. Nitrogen moves the valence edge, and this design may miss by another amount.", "this_stack": {"electron_barrier_ev": 2.171, "hole_barrier_ev": 3.131, "r2scan_gap_at_one_k_point_ev": 0.572}, "mean_of_all_stacks": {"electron_barrier_ev": null, "hole_barrier_ev": null, "percent_with_a_gap": 40.0}, "partly_crystallised": false, "strongest_bragg_peak_of_the_cations": 0.189, "mean_atom_of_the_channel_faces": {"bonds_to_insulator_anions": 1.938, "bonds_to_insulator_cations": 0.375, "bonds_along_the_face": 0.0, "share_with_under_four_bonds": 0.062}, "largest_force_left_ev_angstrom": 0.119, "quench_ps": 13.8, "structure_from_learned_potential": {"lattice_angstrom": [[11.361, 0.0, 0.0], [0.0, 11.361, 0.0], [0.0, 0.0, 31.961]], "sites_fractional": [["Ge", 0.019, 0.0095, 0.4354], ["Ge", 0.223, 0.1916, 0.4516], ["Ge", 0.9652, 0.4584, 0.4475], ["Ge", 0.2356, 0.7486, 0.4383], ["Ge", 0.5549, 0.0312, 0.446], ["Ge", 0.7582, 0.25, 0.4382], ["Ge", 0.5346, 0.497, 0.4539], ["Ge", 0.7261, 0.7398, 0.4569], ["Ge", 0.1192, 0.3511, 0.4055], ["Ge", 0.383, 0.1197, 0.4053], ["Ge", 0.1266, 0.8732, 0.3909], ["Ge", 0.3783, 0.6093, 0.4078], ["Ge", 0.6259, 0.3742, 0.3986], ["Ge", 0.8771, 0.124, 0.3948], ["Ge", 0.6304, 0.8656, 0.4024], ["Ge", 0.8694, 0.6254, 0.4077], ["Ge", 0.0018, 0.25, 0.3537], ["Ge", 0.2599, 0.0047, 0.3549], ["Ge", 0.9917, 0.7401, 0.356], ["Ge", 0.2451, 0.4908, 0.3605], ["Ge", 0.4956, 0.2488, 0.3571], ["Ge", 0.7475, 0.9932, 0.3555], ["Ge", 0.4939, 0.7451, 0.3587], ["Ge", 0.7512, 0.5064, 0.3572], ["Ge", 0.125, 0.125, 0.311], ["Ge", 0.375, 0.375, 0.311], ["Ge", 0.125, 0.625, 0.311], ["Ge", 0.375, 0.875, 0.311], ["Ge", 0.625, 0.125, 0.311], ["Ge", 0.875, 0.375, 0.311], ["Ge", 0.625, 0.625, 0.311], ["Ge", 0.875, 0.875, 0.311], ["Ge", 0.0, 0.0, 0.2666], ["Ge", 0.25, 0.25, 0.2666], ["Ge", 0.0, 0.5, 0.2666], ["Ge", 0.25, 0.75, 0.2666], ["Ge", 0.5, 0.0, 0.2666], ["Ge", 0.75, 0.25, 0.2666], ["Ge", 0.5, 0.5, 0.2666], ["Ge", 0.75, 0.75, 0.2666], ["Ge", 0.125, 0.375, 0.2222], ["Ge", 0.375, 0.125, 0.2222], ["Ge", 0.125, 0.875, 0.2222], ["Ge", 0.375, 0.625, 0.2222], ["Ge", 0.625, 0.375, 0.2222], ["Ge", 0.875, 0.125, 0.2222], ["Ge", 0.625, 0.875, 0.2222], ["Ge", 0.875, 0.625, 0.2222], ["Ge", 0.0, 0.25, 0.1777], ["Ge", 0.25, 0.0, 0.1777], ["Ge", 0.0, 0.75, 0.1777], ["Ge", 0.25, 0.5, 0.1777], ["Ge", 0.5, 0.25, 0.1777], ["Ge", 0.75, 0.0, 0.1777], ["Ge", 0.5, 0.75, 0.1777], ["Ge", 0.75, 0.5, 0.1777], ["Ge", 0.125, 0.125, 0.1333], ["Ge", 0.375, 0.375, 0.1333], ["Ge", 0.125, 0.625, 0.1333], ["Ge", 0.375, 0.875, 0.1333], ["Ge", 0.625, 0.125, 0.1333], ["Ge", 0.875, 0.375, 0.1333], ["Ge", 0.625, 0.625, 0.1333], ["Ge", 0.875, 0.875, 0.1333], ["Ge", 0.9999, 0.0017, 0.0898], ["Ge", 0.2505, 0.251, 0.0878], ["Ge", 0.9932, 0.511, 0.0886], ["Ge", 0.2497, 0.7485, 0.0894], ["Ge", 0.5077, 0.9997, 0.0881], ["Ge", 0.7447, 0.254, 0.0921], ["Ge", 0.5044, 0.499, 0.0874], ["Ge", 0.7563, 0.7444, 0.0845], ["Ge", 0.1252, 0.3903, 0.0492], ["Ge", 0.3829, 0.1253, 0.0444], ["Ge", 0.124, 0.8756, 0.046], ["Ge", 0.3732, 0.6222, 0.0455], ["Ge", 0.6315, 0.3697, 0.0432], ["Ge", 0.8789, 0.1408, 0.0518], ["Ge", 0.6402, 0.8844, 0.042], ["Ge", 0.8826, 0.6237, 0.0334], ["Ge", 0.0055, 0.2616, 0.0081], ["Ge", 0.2797, 0.9709, 0.0053], ["Ge", 0.0371, 0.7549, 0.9906], ["Ge", 0.2252, 0.523, 0.001], ["Ge", 0.482, 0.2709, 0.9993], ["Ge", 0.7787, 0.021, 0.0008], ["Ge", 0.4947, 0.7602, 0.0074], ["Ge", 0.7973, 0.4312, 0.9962], ["O", 0.3041, 0.5918, 0.7617], ["O", 0.3285, 0.7123, 0.6919], ["Al", 0.0467, 0.0653, 0.5719], ["Al", 0.4819, 0.3751, 0.7409], ["O", 0.8054, 0.363, 0.6663], ["Al", 0.4172, 0.8374, 0.6935], ["N", 0.7836, 0.8248, 0.8343], ["Al", 0.619, 0.0244, 0.9163], ["O", 0.4431, 0.7549, 0.9077], ["O", 0.6013, 0.6751, 0.781], ["O", 0.7315, 0.1438, 0.6226], ["O", 0.031, 0.5271, 0.49], ["Al", 0.6153, 0.1227, 0.521], ["Al", 0.4563, 0.6027, 0.8844], ["O", 0.8665, 0.5736, 0.5887], ["O", 0.9299, 0.1025, 0.8268], ["O", 0.0881, 0.6722, 0.5638], ["Al", 0.3401, 0.3781, 0.9369], ["Al", 0.6937, 0.4993, 0.8508], ["Al", 0.4223, 0.1718, 0.9062], ["N", 0.6169, 0.6362, 0.8714], ["Al", 0.5179, 0.0463, 0.8406], ["Al", 0.4025, 0.794, 0.8538], ["Al", 0.2903, 0.2086, 0.5951], ["O", 0.8689, 0.9669, 0.8951], ["N", 0.8855, 0.2809, 0.5847], ["O", 0.2457, 0.52, 0.5337], ["Al", 0.9274, 0.37, 0.9087], ["O", 0.3643, 0.375, 0.9928], ["N", 0.7277, 0.8387, 0.5029], ["O", 0.5287, 0.8824, 0.589], ["Al", 0.8293, 0.0383, 0.6489], ["N", 0.149, 0.6503, 0.9772], ["Al", 0.7154, 0.7662, 0.6795], ["O", 0.1657, 0.6214, 0.8767], ["Al", 0.459, 0.5919, 0.7858], ["O", 0.1266, 0.1985, 0.5835], ["Al", 0.3794, 0.5767, 0.6687], ["O", 0.3354, 0.3328, 0.7482], ["Al", 0.8206, 0.5178, 0.6766], ["Al", 0.7568, 0.3041, 0.6171], ["O", 0.1455, 0.2213, 0.8178], ["N", 0.4872, 0.4658, 0.511], ["Al", 0.1707, 0.1358, 0.9411], ["O", 0.4943, 0.4395, 0.7939], ["O", 0.1076, 0.4592, 0.728], ["O", 0.9334, 0.0738, 0.5324], ["O", 0.4728, 0.75, 0.5272], ["O", 0.7321, 0.63, 0.6518], ["O", 0.8291, 0.4697, 0.877], ["Al", 0.1196, 0.5815, 0.9252], ["N", 0.049, 0.0973, 0.9078], ["Al", 0.8898, 0.1892, 0.7817], ["O", 0.7155, 0.4757, 0.9475], ["Al", 0.5252, 0.3692, 0.5667], ["O", 0.2841, 0.2297, 0.9223], ["O", 0.4527, 0.4869, 0.9203], ["O", 0.0254, 0.1203, 0.7531], ["O", 0.0432, 0.8988, 0.852], ["O", 0.6072, 0.6431, 0.5728], ["O", 0.2138, 0.4643, 0.9452], ["O", 0.2414, 0.005, 0.8009], ["Al", 0.3357, 0.3973, 0.5196], ["O", 0.9305, 0.6197, 0.766], ["O", 0.0511, 0.3292, 0.8765], ["O", 0.7916, 0.7455, 0.7266], ["N", 0.358, 0.3512, 0.5757], ["Al", 0.2644, 0.4583, 0.7313], ["Al", 0.7127, 0.2379, 0.86], ["Al", 0.249, 0.7395, 0.7437], ["Al", 0.8295, 0.569, 0.9192], ["N", 0.4617, 0.0184, 0.9051], ["O", 0.743, 0.4993, 0.7996], ["O", 0.5202, 0.8739, 0.8336], ["O", 0.8872, 0.1255, 0.689], ["Al", 0.1819, 0.8856, 0.8298], ["Al", 0.746, 0.3835, 0.7612], ["O", 0.2903, 0.1995, 0.6489], ["O", 0.7898, 0.7123, 0.924], ["O", 0.8576, 0.3495, 0.4653], ["Al", 0.9219, 0.0159, 0.7311], ["O", 0.5235, 0.9978, 0.5033], ["O", 0.2826, 0.8762, 0.8725], ["N", 0.175, 0.7599, 0.4892], ["O", 0.9715, 0.5551, 0.6647], ["Al", 0.6176, 0.7265, 0.9226], ["Al", 0.9039, 0.9345, 0.8246], ["O", 0.0676, 0.7588, 0.6312], ["N", 0.5136, 0.2655, 0.9425], ["O", 0.3068, 0.8202, 0.5893], ["N", 0.3851, 0.6425, 0.8349], ["Al", 0.17, 0.1261, 0.7727], ["O", 0.9611, 0.9111, 0.4779], ["Al", 0.0225, 0.9357, 0.9066], ["Al", 0.9172, 0.2775, 0.6951], ["Al", 0.7896, 0.8371, 0.8906], ["Al", 0.0033, 0.6106, 0.6089], ["Al", 0.8349, 0.9614, 0.5115], ["O", 0.9422, 0.9022, 0.6928], ["O", 0.2858, 0.2842, 0.4889], ["Al", 0.0363, 0.1764, 0.8586], ["N", 0.9009, 0.3242, 0.969], ["O", 0.4435, 0.1946, 0.8514], ["N", 0.6097, 0.3668, 0.8673], ["Al", 0.2865, 0.0714, 0.6765], ["O", 0.279, 0.0953, 0.7323], ["O", 0.3892, 0.8644, 0.9805], ["O", 0.0288, 0.8138, 0.9389], ["Al", 0.7576, 0.6221, 0.7625], ["O", 0.583, 0.2379, 0.5511], ["Al", 0.5747, 0.9238, 0.6425], ["Al", 0.3621, 0.9024, 0.9237], ["O", 0.3398, 0.0762, 0.5741], ["O", 0.1253, 0.1758, 0.9903], ["O", 0.1954, 0.7567, 0.7992], ["Al", 0.0989, 0.4583, 0.6709], ["Al", 0.3753, 0.9561, 0.602], ["O", 0.7891, 0.0824, 0.7568], ["O", 0.1141, 0.4648, 0.6085], ["O", 0.1817, 0.9624, 0.6626], ["O", 0.5615, 0.7945, 0.6781], ["Al", 0.3743, 0.0106, 0.7658], ["N", 0.3825, 0.5958, 0.6119], ["O", 0.3639, 0.8638, 0.7452], ["Al", 0.4375, 0.7222, 0.5829], ["Al", 0.1521, 0.7996, 0.5867], ["N", 0.6669, 0.1402, 0.4663], ["Al", 0.8765, 0.1035, 0.9269], ["O", 0.1117, 0.9276, 0.5564], ["Al", 0.6476, 0.1501, 0.7676], ["Al", 0.2187, 0.6148, 0.8258], ["Al", 0.1127, 0.9113, 0.5009], ["O", 0.6553, 0.8759, 0.9157], ["O", 0.8402, 0.2335, 0.8938], ["O", 0.3169, 0.3934, 0.8576], ["O", 0.7421, 0.247, 0.805], ["Al", 0.587, 0.3996, 0.9233], ["O", 0.717, 0.09, 0.9527], ["O", 0.6553, 0.0929, 0.8667], ["O", 0.974, 0.5231, 0.9293], ["Al", 0.5558, 0.6159, 0.522], ["N", 0.6336, 0.6158, 0.4721], ["O", 0.0375, 0.3151, 0.6622], ["O", 0.104, 0.7651, 0.7214], ["Al", 0.2742, 0.4903, 0.5908], ["O", 0.2544, 0.484, 0.6752], ["O", 0.7288, 0.9139, 0.6535], ["N", 0.516, 0.0705, 0.7825], ["O", 0.1221, 0.4839, 0.809], ["O", 0.9146, 0.015, 0.973], ["Al", 0.1719, 0.3649, 0.8412], ["O", 0.7457, 0.5088, 0.7244], ["O", 0.6515, 0.4185, 0.5996], ["O", 0.4641, 0.504, 0.7099], ["Al", 0.0054, 0.4777, 0.7681], ["Al", 0.4582, 0.3474, 0.839], ["O", 0.9312, 0.0318, 0.608], ["O", 0.9463, 0.9014, 0.7721], ["Al", 0.7182, 0.5686, 0.599], ["Al", 0.132, 0.6147, 0.5155], ["N", 0.4226, 0.9708, 0.6588], ["O", 0.6189, 0.2932, 0.7417], ["N", 0.9047, 0.3364, 0.7528], ["Al", 0.6373, 0.7644, 0.8267], ["N", 0.1425, 0.0574, 0.4705], ["Al", 0.5815, 0.8693, 0.5306], ["Al", 0.8329, 0.1302, 0.5744], ["O", 0.2443, 0.9955, 0.95], ["Al", 0.082, 0.8537, 0.6748], ["Al", 0.0297, 0.3113, 0.6048], ["O", 0.7252, 0.037, 0.546], ["Al", 0.9507, 0.7687, 0.7419], ["O", 0.578, 0.6793, 0.9719]]}, "structure_after_r2scan": {"lattice_angstrom": [[11.361, 0.0, 0.0], [0.0, 11.361, 0.0], [0.0, 0.0, 31.961]], "sites_fractional": [["Ge", 0.0198, 0.0106, 0.4336], ["Ge", 0.2224, 0.1935, 0.4495], ["Ge", 0.9642, 0.4576, 0.4465], ["Ge", 0.2387, 0.7521, 0.4373], ["Ge", 0.5548, 0.0344, 0.4436], ["Ge", 0.7575, 0.2531, 0.4367], ["Ge", 0.5353, 0.4987, 0.452], ["Ge", 0.7265, 0.7404, 0.455], ["Ge", 0.1162, 0.3494, 0.4052], ["Ge", 0.3833, 0.1223, 0.4046], ["Ge", 0.1272, 0.8753, 0.3896], ["Ge", 0.3777, 0.6069, 0.4066], ["Ge", 0.627, 0.3763, 0.3973], ["Ge", 0.8764, 0.1252, 0.3949], ["Ge", 0.6304, 0.8667, 0.4019], ["Ge", 0.871, 0.6252, 0.4079], ["Ge", 0.001, 0.2491, 0.3528], ["Ge", 0.261, 0.0066, 0.3539], ["Ge", 0.9926, 0.7396, 0.3554], ["Ge", 0.243, 0.4896, 0.3596], ["Ge", 0.4966, 0.2497, 0.3561], ["Ge", 0.7477, 0.9938, 0.3551], ["Ge", 0.4938, 0.7459, 0.3581], ["Ge", 0.7523, 0.5085, 0.3564], ["Ge", 0.125, 0.125, 0.311], ["Ge", 0.375, 0.375, 0.311], ["Ge", 0.125, 0.625, 0.311], ["Ge", 0.375, 0.875, 0.311], ["Ge", 0.625, 0.125, 0.311], ["Ge", 0.875, 0.375, 0.311], ["Ge", 0.625, 0.625, 0.311], ["Ge", 0.875, 0.875, 0.311], ["Ge", 0.0, 0.0, 0.2666], ["Ge", 0.25, 0.25, 0.2666], ["Ge", 0.0, 0.5, 0.2666], ["Ge", 0.25, 0.75, 0.2666], ["Ge", 0.5, 0.0, 0.2666], ["Ge", 0.75, 0.25, 0.2666], ["Ge", 0.5, 0.5, 0.2666], ["Ge", 0.75, 0.75, 0.2666], ["Ge", 0.125, 0.375, 0.2222], ["Ge", 0.375, 0.125, 0.2222], ["Ge", 0.125, 0.875, 0.2222], ["Ge", 0.375, 0.625, 0.2222], ["Ge", 0.625, 0.375, 0.2222], ["Ge", 0.875, 0.125, 0.2222], ["Ge", 0.625, 0.875, 0.2222], ["Ge", 0.875, 0.625, 0.2222], ["Ge", 0.0, 0.25, 0.1777], ["Ge", 0.25, 0.0, 0.1777], ["Ge", 0.0, 0.75, 0.1777], ["Ge", 0.25, 0.5, 0.1777], ["Ge", 0.5, 0.25, 0.1777], ["Ge", 0.75, 0.0, 0.1777], ["Ge", 0.5, 0.75, 0.1777], ["Ge", 0.75, 0.5, 0.1777], ["Ge", 0.125, 0.125, 0.1333], ["Ge", 0.375, 0.375, 0.1333], ["Ge", 0.125, 0.625, 0.1333], ["Ge", 0.375, 0.875, 0.1333], ["Ge", 0.625, 0.125, 0.1333], ["Ge", 0.875, 0.375, 0.1333], ["Ge", 0.625, 0.625, 0.1333], ["Ge", 0.875, 0.875, 0.1333], ["Ge", 0.9988, 0.0018, 0.0895], ["Ge", 0.2501, 0.2512, 0.0876], ["Ge", 0.9924, 0.5115, 0.0883], ["Ge", 0.2473, 0.7498, 0.089], ["Ge", 0.506, 0.0, 0.0882], ["Ge", 0.7453, 0.2535, 0.0924], ["Ge", 0.5027, 0.4999, 0.0873], ["Ge", 0.7543, 0.7452, 0.0844], ["Ge", 0.1226, 0.3886, 0.0487], ["Ge", 0.3802, 0.123, 0.0433], ["Ge", 0.1199, 0.8752, 0.0444], ["Ge", 0.3696, 0.6222, 0.0448], ["Ge", 0.6311, 0.3688, 0.0432], ["Ge", 0.8772, 0.1405, 0.051], ["Ge", 0.6365, 0.8843, 0.0414], ["Ge", 0.8784, 0.6236, 0.0322], ["Ge", 0.0003, 0.263, 0.0072], ["Ge", 0.2763, 0.9687, 0.004], ["Ge", 0.0324, 0.7534, 0.9895], ["Ge", 0.2177, 0.5261, 0.0014], ["Ge", 0.4822, 0.269, 0.0002], ["Ge", 0.7734, 0.0248, 0.9997], ["Ge", 0.4913, 0.76, 0.0066], ["Ge", 0.7918, 0.4313, 0.9949], ["O", 0.2978, 0.5897, 0.7598], ["O", 0.324, 0.7121, 0.69], ["Al", 0.0453, 0.0658, 0.5705], ["Al", 0.4785, 0.3762, 0.7379], ["O", 0.803, 0.3648, 0.6634], ["Al", 0.4123, 0.8373, 0.691], ["N", 0.777, 0.8236, 0.8329], ["Al", 0.6132, 0.0213, 0.9144], ["O", 0.4356, 0.753, 0.9058], ["O", 0.5964, 0.674, 0.7793], ["O", 0.7293, 0.1501, 0.619], ["O", 0.0318, 0.5291, 0.4882], ["Al", 0.613, 0.1248, 0.5188], ["Al", 0.4485, 0.6001, 0.8825], ["O", 0.8633, 0.5827, 0.5854], ["O", 0.923, 0.1007, 0.8249], ["O", 0.088, 0.6736, 0.5622], ["Al", 0.3401, 0.3741, 0.9413], ["Al", 0.6879, 0.4974, 0.8487], ["Al", 0.416, 0.1716, 0.9054], ["N", 0.6099, 0.6334, 0.8699], ["Al", 0.5105, 0.0458, 0.8392], ["Al", 0.395, 0.7919, 0.8517], ["Al", 0.2894, 0.2097, 0.5929], ["O", 0.8631, 0.965, 0.8942], ["N", 0.8849, 0.2848, 0.5811], ["O", 0.246, 0.5224, 0.5317], ["Al", 0.9222, 0.3681, 0.9066], ["O", 0.3654, 0.3748, 0.9966], ["N", 0.7265, 0.8413, 0.5011], ["O", 0.5277, 0.8862, 0.5865], ["Al", 0.8216, 0.0439, 0.6451], ["N", 0.1455, 0.6503, 0.9754], ["Al", 0.7112, 0.7682, 0.6773], ["O", 0.1675, 0.6126, 0.8757], ["Al", 0.4545, 0.5902, 0.7831], ["O", 0.1254, 0.1989, 0.5818], ["Al", 0.3766, 0.577, 0.6667], ["O", 0.332, 0.3332, 0.7445], ["Al", 0.8168, 0.5191, 0.6745], ["Al", 0.7562, 0.3095, 0.6133], ["O", 0.1373, 0.2186, 0.8148], ["N", 0.4874, 0.4669, 0.5093], ["Al", 0.1649, 0.1355, 0.9398], ["O", 0.4922, 0.4381, 0.7911], ["O", 0.1008, 0.4584, 0.7252], ["O", 0.9348, 0.0749, 0.5303], ["O", 0.4701, 0.7521, 0.5249], ["O", 0.7297, 0.6323, 0.6496], ["O", 0.8223, 0.4676, 0.8757], ["Al", 0.1185, 0.5749, 0.9242], ["N", 0.0438, 0.0959, 0.9059], ["Al", 0.8843, 0.1871, 0.7793], ["O", 0.7096, 0.4744, 0.9461], ["Al", 0.5243, 0.3715, 0.5636], ["O", 0.2792, 0.231, 0.9223], ["O", 0.4443, 0.4838, 0.9186], ["O", 0.019, 0.1168, 0.7507], ["O", 0.0364, 0.8967, 0.8502], ["O", 0.6034, 0.6487, 0.5709], ["O", 0.2112, 0.4591, 0.947], ["O", 0.2349, 0.0028, 0.7987], ["Al", 0.3348, 0.3994, 0.5176], ["O", 0.9244, 0.6202, 0.7628], ["O", 0.0441, 0.3266, 0.8737], ["O", 0.7841, 0.7464, 0.7248], ["N", 0.3574, 0.3529, 0.5737], ["Al", 0.2572, 0.4575, 0.7291], ["Al", 0.7073, 0.2362, 0.8582], ["Al", 0.2452, 0.7382, 0.7421], ["Al", 0.8252, 0.5666, 0.918], ["N", 0.456, 0.0179, 0.9039], ["O", 0.7394, 0.4984, 0.7976], ["O", 0.5132, 0.8729, 0.8322], ["O", 0.8821, 0.1242, 0.6864], ["Al", 0.1751, 0.8835, 0.8278], ["Al", 0.7406, 0.3835, 0.7588], ["O", 0.2902, 0.1986, 0.6467], ["O", 0.7838, 0.7095, 0.9223], ["O", 0.8547, 0.3522, 0.465], ["Al", 0.9148, 0.0136, 0.7286], ["O", 0.5219, 0.9996, 0.501], ["O", 0.2754, 0.8746, 0.8709], ["N", 0.1744, 0.7624, 0.4877], ["O", 0.9674, 0.5554, 0.6617], ["Al", 0.6114, 0.7235, 0.9208], ["Al", 0.8971, 0.9319, 0.8223], ["O", 0.0656, 0.7591, 0.6294], ["N", 0.5038, 0.2677, 0.9424], ["O", 0.3064, 0.8212, 0.5874], ["N", 0.3812, 0.641, 0.8325], ["Al", 0.1633, 0.1226, 0.7701], ["O", 0.961, 0.913, 0.4764], ["Al", 0.0171, 0.9342, 0.9047], ["Al", 0.913, 0.2769, 0.6923], ["Al", 0.7844, 0.8349, 0.8893], ["Al", 0.0003, 0.6135, 0.6066], ["Al", 0.8352, 0.9624, 0.5096], ["O", 0.939, 0.8959, 0.6919], ["O", 0.2831, 0.2879, 0.4868], ["Al", 0.0307, 0.1737, 0.8562], ["N", 0.8952, 0.3251, 0.9679], ["O", 0.4367, 0.194, 0.8506], ["N", 0.603, 0.3649, 0.8654], ["Al", 0.283, 0.0708, 0.674], ["O", 0.2735, 0.0937, 0.73], ["O", 0.384, 0.8628, 0.9793], ["O", 0.0222, 0.8149, 0.9383], ["Al", 0.7521, 0.6221, 0.7604], ["O", 0.5819, 0.2393, 0.5496], ["Al", 0.5701, 0.9238, 0.6403], ["Al", 0.3563, 0.9009, 0.9222], ["O", 0.3398, 0.0783, 0.5715], ["O", 0.1182, 0.1771, 0.9885], ["O", 0.1915, 0.7543, 0.798], ["Al", 0.0953, 0.4587, 0.668], ["Al", 0.3742, 0.958, 0.5992], ["O", 0.7826, 0.081, 0.7544], ["O", 0.1122, 0.4657, 0.6063], ["O", 0.1779, 0.9619, 0.6606], ["O", 0.5572, 0.7943, 0.6751], ["Al", 0.3691, 0.0097, 0.7638], ["N", 0.3807, 0.5969, 0.6099], ["O", 0.3597, 0.8631, 0.7431], ["Al", 0.4369, 0.7227, 0.5809], ["Al", 0.1516, 0.8006, 0.5853], ["N", 0.6625, 0.1455, 0.4643], ["Al", 0.8704, 0.1016, 0.9252], ["O", 0.1112, 0.9285, 0.5549], ["Al", 0.642, 0.1498, 0.7659], ["Al", 0.216, 0.6097, 0.8238], ["Al", 0.1129, 0.9143, 0.4991], ["O", 0.6491, 0.873, 0.914], ["O", 0.8339, 0.2318, 0.8926], ["O", 0.3086, 0.3947, 0.8495], ["O", 0.7364, 0.2451, 0.8032], ["Al", 0.5807, 0.3982, 0.9216], ["O", 0.7101, 0.0886, 0.951], ["O", 0.6487, 0.0918, 0.8653], ["O", 0.9708, 0.5203, 0.9271], ["Al", 0.5537, 0.6186, 0.5198], ["N", 0.6324, 0.6176, 0.4705], ["O", 0.0338, 0.3151, 0.6596], ["O", 0.1011, 0.7641, 0.7199], ["Al", 0.2736, 0.4917, 0.5886], ["O", 0.2505, 0.4854, 0.6733], ["O", 0.7237, 0.918, 0.6517], ["N", 0.5101, 0.0707, 0.7812], ["O", 0.1119, 0.4841, 0.8062], ["O", 0.9086, 0.0174, 0.972], ["Al", 0.1631, 0.3636, 0.8372], ["O", 0.7408, 0.5089, 0.7221], ["O", 0.651, 0.4238, 0.5962], ["O", 0.4632, 0.5069, 0.7078], ["Al", 0.9979, 0.4778, 0.765], ["Al", 0.451, 0.3454, 0.8357], ["O", 0.9274, 0.0341, 0.6057], ["O", 0.9392, 0.8999, 0.7701], ["Al", 0.7158, 0.5741, 0.5965], ["Al", 0.1322, 0.6166, 0.5139], ["N", 0.4196, 0.9715, 0.6565], ["O", 0.6146, 0.2923, 0.7391], ["N", 0.8988, 0.3346, 0.7501], ["Al", 0.6308, 0.7634, 0.8252], ["N", 0.1433, 0.0583, 0.4685], ["Al", 0.5791, 0.8709, 0.5278], ["Al", 0.8326, 0.135, 0.5708], ["O", 0.2396, 0.9954, 0.949], ["Al", 0.0797, 0.8525, 0.6733], ["Al", 0.0281, 0.313, 0.6019], ["O", 0.7264, 0.0415, 0.5429], ["Al", 0.945, 0.7693, 0.7387], ["O", 0.5707, 0.6787, 0.9702]]}, "definitions": "The barrier for holes is the channel's valence edge less the insulator's, and that for electrons is the insulator's conduction edge less the channel's. By our own rule, the glass's valence edge passes over one filled level for every 20 anions, which in oxides usually puts it 0.2 to 0.7 eV under the highest, and with nitrogen can put it further. Its conduction edge passes over up to as many empty levels that are spread over fewer than ten atoms.", "notes_on_the_results": {"why_null": "Most of this design's stacks have no gap, so charge can cross their interfaces and pin the line-up. The mean barriers are left null, as are those of each stack with no gap."}, "run_times": ["r²SCAN and HSE06 on the channel's crystal in our DFT code (8 atoms): 44 s on 16 vCPUs (Intel Xeon).", "melt, quench and vibrations of the glass with PET-MAD, 6 runs (130 atoms): 1,934 to 3,005 s each on 4 vCPUs (AMD EPYC).", "r²SCAN relaxation of the glass in our DFT code, 6 runs (130 atoms): 76 to 394 s each on 16 vCPUs (AMD EPYC, Intel Xeon).", "levels of the glass in our DFT code, once with HSE06 and twice with dielectric-dependent PBE0, 6 runs (130 atoms): 138 to 437 s each on 16 vCPUs (AMD EPYC, Intel Xeon).", "melt and quench of the insulator on the channel with PET-MAD, 10 runs (261 atoms): 584 to 1,593 s each on 16 vCPUs (AMD EPYC, Intel Xeon).", "r²SCAN relaxation of the stack in our DFT code, 10 runs (261 atoms): 193 to 522 s each on 16 vCPUs (AMD EPYC, Intel Xeon)."]}